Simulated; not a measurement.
{"formula": "LaRhIr", "space_group": "Imma", "property": "relaxed structure and formation energy", "method": {"name": "r²SCAN", "program": "dft", "known_error": "On alloys and other crystals with few anions or none in our tests, it missed measured formation enthalpies by 0.05 eV per atom and volumes by 1.5% on average. Its competing phases and elements may have used any of our builds. Put on one zero, their energies agreed within 0.13 meV per atom in nine of ten, but about one magnetic run in fifty ended in another state."}, "notes": ["A learned potential took the relaxation's first steps, and DFT finished it. No distortion of lower symmetry was looked for, except any that an order of spins or orbitals brings, so the crystal may be unstable against one.", "The values with spin–orbit coupling rest on a further run, with no atom moved. All the others leave it out.", "The hull is built from a list of measured and predicted phases of these elements, in the same method. Most of those were relaxed by a learned potential and then loosely by DFT, which in a few left the potential's cell as it was.", "In our tests the cohesive energies of 22 transition metals missed by 0.4 eV per atom on average, and a compound carries its elements' errors in proportion.", "The states at the Fermi level are averaged over about 0.1 eV.", "The formation energy is relative to double hcp La, fcc Rh and fcc Ir.", "Our list of phases has no other structure of this formula, so none was compared."], "structure": {"cell": {"a": 5.406, "b": 5.431, "c": 7.706}, "sites": [["La", "4e", 0, 0.25, 0.6241], ["Rh", "4a", 0, 0, 0], ["Ir", "4c", 0.25, 0.25, 0.25]], "relaxed_in": "r²SCAN", "before_relaxation": {"source": "a calculated one from the Open Quantum Materials Database", "space_group": "Imma", "cell": {"a": 5.418, "b": 5.464, "c": 7.751}, "sites": [["La", "4e", 0, 0.25, 0.6238], ["Rh", "4a", 0, 0, 0], ["Ir", "4c", 0.25, 0.25, 0.25]]}}, "values": {"formation_energy_eV_per_atom": -0.762, "energy_above_hull_meV_per_atom": 0, "cohesive_energy_eV_per_atom": 6.26, "band_gap_eV": 0.0, "states_at_fermi_level_per_eV_per_atom": 0.41, "unenhanced_sommerfeld_coefficient_mJ_per_K2_per_mol_of_atoms": 0.96, "density_g_per_cm3": 12.74, "volume_Å3_per_atom": 18.85, "magnetic_order": "none", "formation_energy_with_spin_orbit_eV_per_atom": -0.76, "band_gap_with_spin_orbit_eV": 0.0, "states_at_fermi_level_with_spin_orbit_per_eV_per_atom": 0.49, "dimensions_of_bonding": 3, "is_polar": false, "nearest_neighbours_Å": {"Ir–Ir": 2.7, "Rh–Rh": 2.72, "La–Rh": 3.17}, "neighbours": {"La": "6 Rh (4 at 3.17 and 2 at 3.20 Å), 6 Ir at 3.18 Å and 4 La (2 at 3.32 and 2 at 3.33 Å)", "Rh": "2 Rh at 2.72 Å, 4 Ir at 2.72 Å and 6 La (4 at 3.17 and 2 at 3.20 Å) [icosahedron]", "Ir": "2 Ir at 2.70 Å, 4 Rh at 2.72 Å and 6 La at 3.18 Å [icosahedron]"}, "lowest_mixture_of_other_formulas": [{"formula": "La2Rh3Ir", "space_group": "R-3m", "share_of_atoms": 0.5, "formation_energy_eV_per_atom": -0.747, "structure_is_from": "Alexandria"}, {"formula": "La2RhIr3", "space_group": "R-3m", "share_of_atoms": 0.5, "formation_energy_eV_per_atom": -0.774, "structure_is_from": "Alexandria"}], "energy_above_that_mixture_meV_per_atom": -2}, "notes_on_the_results": {"notes": ["The relaxed crystal is itself among the listed phases, one from OQMD.", "No lower state came from starting with parallel or opposed spins."]}, "run_times": {"relaxation_and_ground_state": ["The learned potential PET-MAD, first guess at the structure, which DFT may not use (6 atoms): 11 s on 4 vCPUs (AMD EPYC).", "r²SCAN single point, 11 runs: from 7 s (6 atoms, 320 k-points, light settings) to 32 s (12 atoms, 150 k-points, spin-polarised, light settings) on 4 vCPUs (AMD EPYC), summing to 2.6 min.", "r²SCAN single point, 2 runs (12 atoms, spin-polarised, light settings): 16 s (160 k-points) and 27 s (192 k-points) on 16 vCPUs (AMD EPYC).", "r²SCAN relaxation (6 atoms, 7×7×7 k-mesh, 5 steps): 16 s on 4 vCPUs (AMD EPYC).", "r²SCAN single point with band energies (6 atoms, 400 k-points, bands at 280 k-points): 10 s on 16 vCPUs (AMD EPYC).", "r²SCAN single point with density of states (6 atoms, 6×6×6 k-mesh, 12×12×12 k-mesh for the density of states): 19 s on 4 vCPUs (AMD EPYC).", "r²SCAN+SOC single point with density of states (6 atoms, 6×6×6 k-mesh, 12×12×12 k-mesh for the density of states): 22 s on 16 vCPUs (AMD EPYC).", "Together these used 34 vCPU-minutes."]}}